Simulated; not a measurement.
{"formula": "NdCoGe2", "space_group": "Cmcm", "property": "Bader charges", "method": {"name": "r²SCAN, with Bader's analysis of the density", "program": "our DFT code", "known_error": "In our tests on ten compounds of lanthanides with 4f in the core, our DFT code's charge on the lanthanide was 0.03 to 0.08 e higher than VASP's, and no other element's differed by more."}, "notes": ["Sites are numbered by element in the order of the structure's list, and are given only where an element's atoms differ by 0.05 e or more.", "A Bader charge is not an oxidation state: in a salt it's usually smaller, and in an alloy it also counts how the atoms share the space.", "Our own script averages the atoms' charges, and gives any maximum of the density on a bond between two like atoms of a non-metal or metalloid to those atoms.", "Electrons between the atoms, as in an electride, count as an atom's unless the density has a maximum there.", "The remaining notes are on the crystal's structure and ground state.", "Nd is calculated as trivalent, with its 4f electrons held in the core, so their moment and levels are left out. Its PAW file is pslibrary's, regenerated with an added f projector that was set by agreement with VASP."], "caution": "The crystal's structure or ground state is in some doubt; see the notes after the results.", "values": {"mean_charges_e": {"Nd": 1.54, "Co": -0.44, "Ge": -0.55}, "charges_of_unlike_sites_e": {"Ge1": -0.77, "Ge2": -0.33}, "mean_basin_volumes_Å3": {"Nd": 19.6, "Co": 14.2, "Ge": 20.1}}, "structure": {"cell": {"a": 4.244, "b": 16.642, "c": 4.19}, "sites": [["Nd", "4c", 0, 0.1091, 0.25], ["Co", "4c", 0, 0.3178, 0.25], ["Ge", "4c", 0, 0.4548, 0.25], ["Ge", "4c", 0, 0.7499, 0.25]], "relaxed_in": "r²SCAN", "starting_structure": "a calculated one from the Materials Project"}, "ground_state": {"method": "r²SCAN", "program": "our DFT code", "energy_above_hull_meV_per_atom": 0, "magnetic_order_without_4f_moments": "antiferromagnetic"}, "notes_on_the_results": {"notes": ["The remaining notes are on the crystal's structure and ground state.", "Only some starts reach its moments, and DFT often gives such a metal moments that the real one lacks, so this one's may not be real."]}, "run_times": {"this_property": ["Our DFT code, r²SCAN single point with Bader charges (16 atoms, 288 k-points, spin-polarised): 2.7 min on 16 vCPUs (AMD EPYC)."]}}